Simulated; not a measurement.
{"formula": "(NH4)2PdBr6", "space_group": "Fm-3m", "property": "effective masses", "method": {"name": "r²SCAN+rVV10 without spin–orbit coupling or phonons, as the bare bands' conductivity masses, averaged over each edge's carriers at 300 K", "program": "The DFT code and BoltzTraP2 26.3.1", "known_error": "We have no test on crystals of molecules, whose masses depend strongly on the functional, and whose real carriers often hop as small polarons."}, "notes": ["The distance to the next band is the least at one k-point, among the states within 0.1 eV of the edge.", "Spin–orbit coupling splits a degenerate valence top, and in our tests on nine cubic crystals made the holes' density-of-states mass 1.8 times lighter."], "caution": "Some of these results are doubtful; see the notes after them.", "structure": {"cell": {"a": 10.231}, "sites": [["N", "8c", 0.25, 0.25, 0.25], ["H", "32f", 0.3079, 0.3079, 0.3079], ["Pd", "4a", 0, 0, 0], ["Br", "24e", 0.2426, 0, 0]], "relaxed_in": "r²SCAN+rVV10", "starting_structure": "a calculated one, made by putting other elements into a structure from the Materials Project or the Crystallography Open Database and relaxing it with the learned potential PET-OMat"}, "values": {"electron_mass_mₑ": 0.42, "electron_density_of_states_mass_mₑ": 0.83, "effective_density_of_conduction_states_at_300_K_per_cm3": 1.9e+19, "conduction_bottom_at": "X", "distance_to_the_next_conduction_band_eV": 1.12, "hole_mass_mₑ": 1.3, "hole_density_of_states_mass_mₑ": 5.8, "effective_density_of_valence_states_at_300_K_per_cm3": 3.5e+20, "valence_top_at": "Γ", "distance_to_the_next_valence_band_eV": 0.0}, "ground_state": {"method": "r²SCAN+rVV10", "program": "dft", "energy_above_hull_meV_per_atom": 8, "magnetic_order": "none"}, "notes_on_the_results": {"notes": ["Three bands meet at the valence top, to within 5 meV.", "The gap of these bands, 0.47 eV, is well under HSE06's with spin–orbit coupling, 1.11, so their edges may be other states than the real ones, or have other shapes.", "The remaining notes are on the crystal's structure and ground state.", "The crystal lies 8 meV per atom above another structure of this formula, one built by analogy with a form of N₂H₈PdCl₆, in space group P2_1/c.", "In r²SCAN+rVV10, a gap as narrow as this crystal's is often half the real one, or less."]}, "run_times": {"this_property": ["r²SCAN+rVV10 single point with band energies, 3 runs (17 atoms, 5×5×5 k-mesh): from 9 s (bands at 1 k-point) to 12 s (bands at 19 k-points) on 4 vCPUs (Intel Xeon), summing to 32 s.", "r²SCAN+rVV10 single point with band energies, 4 runs (17 atoms, 5×5×5 k-mesh): from 8 s (bands at 88 k-points) to 16 s (bands at 320 k-points) on 16 vCPUs (Intel Xeon), summing to 48 s.", "BoltzTraP2, band interpolation and Boltzmann transport (17 atoms, 7 bands, 257 irreducible k-points): 6 s on 4 vCPUs (AMD EPYC).", "Together these used 15 vCPU-minutes."]}}